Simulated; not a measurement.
{"formula": "CaLa2Au2", "space_group": "P4/mbm", "property": "Bader charges", "method": {"name": "r²SCAN, with Bader's analysis of an all-electron density by linearised augmented plane waves (LAPW), on the structure that was relaxed by PAW", "program": "The DFT code, after a first analysis in the DFT code", "known_error": "LAPW is used since a first analysis by PAW showed a very flat density between the atoms. There a small change of the density can create, remove or multiply the electrons outside the atoms, and the DFT code warns that even a small error or strain can change an atom's charge by over 1 e. We give no figure for LAPW's own error, and these values are for one functional, one volume and one k-mesh, and for its default basis. A larger basis can still change or remove a faint maximum."}, "notes": ["A Bader charge is not an oxidation state: in a salt it's usually smaller, and in an alloy it also counts how the atoms share the space.", "Our own script averages the atoms' charges, and gives any maximum of the density on a bond between two like atoms of a non-metal or metalloid to those atoms.", "Electrons between the atoms, as in an electride, count as an atom's unless the density has a maximum there.", "The values leave out spin–orbit coupling."], "values": {"mean_charges_e": {"Ca": 0.98, "La": 1.32, "Au": -1.81}, "mean_basin_volumes_Å3": {"Ca": 21.0, "La": 25.9, "Au": 36.0}}, "structure": {"cell": {"a": 8.48, "c": 4.03}, "sites": [["Ca", "2a", 0, 0, 0], ["La", "4h", 0.1603, 0.6603, 0.5], ["Au", "4g", 0.3645, 0.8645, 0]], "relaxed_in": "r²SCAN", "starting_structure": "a calculated one from the Open Quantum Materials Database"}, "ground_state": {"method": "r²SCAN", "program": "dft", "energy_above_hull_meV_per_atom": 6, "magnetic_order": "none"}, "notes_on_the_results": {"notes": ["LAPW finds no maxima of the density that belong to no atom, but a small change of the density could create some.", "A run by PAW on the same build, with a cutoff of 700 eV, has no electrons outside the atoms, and the same charges within 0.01 e."]}, "run_times": {"this_property": ["r²SCAN single point with Bader charges (10 atoms, 300 k-points): 35 s on 4 vCPUs (AMD EPYC).", "r²SCAN all-electron LAPW single point with Bader charges (10 atoms, 300 k-points): 4.7 min on 4 vCPUs (Intel Xeon).", "r²SCAN single point with Bader charges (10 atoms, 300 k-points, 700 eV cutoff): 57 s on 4 vCPUs (Intel Xeon).", "Together these used 25 vCPU-minutes."]}}